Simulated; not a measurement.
{"formula": "La3CSb", "space_group": "Cmcm", "property": "magnetic ground state among collinear orders", "method": {"name": "r²SCAN+rVV10", "program": "dft", "known_error": "On metals with no moment on V to Ni or in an f shell in our tests, it told rightly whether a magnet has a net moment or is an antiferromagnet in 4 of 7, gave moments to 7 of 18 that have no magnetic order, and made weak magnets' moments several times too large. Its competing phases and elements may have used any of our builds. Put on one zero, their energies agreed within 0.13 meV per atom in nine of ten, but about one magnetic run in fifty ended in another state."}, "notes": ["The moments are spins alone, and a site's is that within a sphere whose radius is about 0.4 of its atom's shortest bond.", "A label such as La2 counts that element's sites, in the structure's order.", "The values leave out spin–orbit coupling.", "r²SCAN+rVV10 can give a metal moments that are too large, or that the real one lacks, and can choose the wrong order."], "caution": "Some of these results are doubtful; see the notes after them.", "structure": {"cell": {"a": 4.132, "b": 12.786, "c": 10.543}, "sites": [["La", "4c", 0, 0.0496, 0.25], ["La", "8f", 0, 0.3703, 0.0432], ["C", "4a", 0, 0, 0], ["Sb", "4c", 0, 0.7536, 0.25]], "relaxed_in": "r²SCAN+rVV10", "starting_structure": "a calculated one from the Alexandria database"}, "values": {"magnetic_order": "antiferromagnetic", "kind_of_order_is_decided_in_this_method": true, "net_moment_μB_per_formula_unit": 0.0, "site_moments_μB": {"La2": [0.05, -0.05]}, "list_of_orders": [{"order": "the ground state's order (spins opposed in all of the La1–La1 pairs at 4.13 Å)", "energy_meV_per_magnetic_atom": -5.9}, {"order": "parallel spins (0.2 μB on La)", "energy_meV_per_magnetic_atom": 0}, {"order": "no moments", "energy_meV_per_magnetic_atom": 55}]}, "ground_state": {"method": "r²SCAN+rVV10", "program": "dft", "energy_above_hull_meV_per_atom": 47}, "notes_on_the_results": {"notes": ["By their coarse meshes of k-points, the list's energies can be several meV off.", "The crystal lies 47 meV per atom above another structure of this formula, one from Alexandria in space group P6_3/mmc.", "Spins are parallel out to 3.44 Å, and opposed in half of the La2–La2 pairs at 3.82 Å and in all at 4.13 Å. The spins form (110) layers 1.0 to 2.9 Å apart, two up and two down.", "This is the lowest state found from ten collinear starts. The list's distances and energies, per magnetic atom, are from rougher runs with fewer k-points, on the structure relaxed from parallel spins. With the full k-points, this state lies 6.7 meV per magnetic atom below parallel spins. Most of the moment lies outside the spheres of the atoms that count as magnetic, so these energies aren't couplings between those atoms' spins. Relaxing the crystal in its magnetic order failed or led to another order, so its structure is not its own minimum. The atoms that count as magnetic here are 2/3 of the La."]}}